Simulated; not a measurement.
{"material": "amorphous SiO₂/largely crystalline HfO₂ with an oxide layer of 75% Be and 25% Ta", "family": "dipole layers between amorphous silica and largely crystalline hafnia", "design": {"dopant": "Be", "codopant": "Ta", "share": 25}, "added_cations_1e14_per_cm2": {"Be": 5.44, "Ta": 1.81}, "method": "Learned potentials made this structure. NEP89 quenched the two films, and PET-MAD relaxed them, and then, with every mass set to 25 u, melted the middle of the stack at 5000 K, held it at 3200 K for 4.5 ps, cooled it to 1400 K in 9 ps and then to 100 K, and relaxed it. r²SCAN at 500 eV (PAW, Γ point, dipole correction) then relaxed it for up to 12 steps, towards 0.12 eV/Å. Atoms tagged 0 stayed where the potentials put them, and those tagged 2 moved as one body. The undoped stacks' and crystalline oxides' values were calculated beforehand in the DFT code, with the same PAW files. A threshold shift is the vacuum step of a blank, which is the same stack with a layer of HfO₂, less this stack's.", "check_against_measurements": "This method missed its check: for six elements, differences between mean shifts were 0.32 V off, where 0.25 was allowed and predicting no change gives 0.44. That supports a large change's direction, and not its size. The other quantities are unchecked. No measured shift was compared for Be.", "limits": "There is no silicon channel, gate metal or fixed charge, and the layer was put at the interface by hand. The potentials have no explicit long-range electrostatics. PET-MAD's energies favour large dipoles more than r²SCAN's do, so it probably exaggerates differences between layers. The slab's free faces can set its gap. The melt's height is fixed by an assumed volume for each oxide, which the added thickness mostly repeats.", "note": "This is one small glass. Its step scatters from glass to glass by 0.6 to 1.2 V, depending on the layer, so only the mean of many is a prediction. A state's shares are as the DFT code divides it among the atoms, and another division would give other shares.", "zero_of_the_shifts": "The blank only adds HfO₂ to HfO₂, which should shift nothing, yet its vacuum step lies 0.26 ± 0.05 V from that of the stack with no layer, for an unknown cause. So the zero of these shifts is unsure by about that much, and those from the blank were mostly more negative than the measured ones.", "threshold_shift_of_all_cells_V": {"mean": 0.172, "standard_error": 0.075, "cells": 128, "mean_from_the_stack_with_no_layer": 0.437}, "r2SCAN": {"vacuum_step_hafnia_less_silica_eV": -1.064, "slab_gap_eV": 3.573, "highest_filled_state_shares": {"O": 0.94, "Si": 0.0, "Hf": 0.06, "Be": 0.0, "Ta": 0.0}, "lowest_empty_state_shares": {"O": 0.37, "Si": 0.01, "Hf": 0.06, "Be": 0.01, "Ta": 0.55}, "threshold_shift_V": -0.563, "largest_force_left_eV_per_angstrom": 0.094, "dopants": {"Be": {"effective_coordination_number": 3.05, "oxygen_bond_angstrom": 1.567, "share_of_its_oxygens_on_Si": 0.33, "share_of_its_oxygens_on_Hf": 0.61}, "Ta": {"effective_coordination_number": 4.75, "oxygen_bond_angstrom": 1.927, "share_of_its_oxygens_on_Si": 0.22, "share_of_its_oxygens_on_Hf": 0.44}}, "Si_O_Si_bridges": 42, "oxygens_on_one_Si": 12, "O_O_bonds": 0}, "structure_from_the_learned_potentials": {"cell_angstrom": [10.5, 10.5, 28.0], "elements": "O O O Si O Si Si Si O O O O O O Si O Si Si O O O O O O Si O Si O O Si Si Si O Si O O O Si Si O O O O O O O O Si O O O Si O Si O O O O O O Si O Si O Si O Si O Si O Si O O O O O O O Hf O O O O O O Hf Hf Hf O Hf O Hf O O Hf O O O O O O O O O O Hf O O Hf O O O O Hf O Hf Hf O O O O Hf O Hf O O Hf O O O Hf Hf O O Hf Hf Hf Hf O Hf Hf O O Hf O O O Be O O Ta Be Ta O O O Be O O Be Be O Be", "tags": "1010001111111110011110001100010101011111001110111010111000000010011100001121121121221222111112221212112112221122111122222121122111112122222122211111111111111111111", "positions_angstrom": [[5.246, 8.168, 11.401], [4.009, 0.845, 5.66], [9.245, 2.769, 12.868], [4.506, 9.771, 5.775], [3.148, 3.468, 6.127], [2.521, 4.906, 6.724], [3.811, 4.87, 9.573], [9.301, 2.928, 9.131], [3.529, 0.337, 12.658], [0.328, 2.802, 9.683], [1.814, 2.006, 11.745], [10.055, 8.502, 12.298], [5.304, 4.353, 9.607], [6.578, 6.716, 13.247], [0.64, 9.961, 15.555], [4.399, 2.02, 8.02], [7.486, 9.611, 5.966], [4.753, 1.121, 9.405], [4.377, 9.167, 17.516], [5.67, 9.204, 13.877], [9.177, 0.448, 11.474], [7.993, 0.663, 5.825], [10.472, 0.589, 6.21], [8.596, 8.468, 5.552], [6.208, 8.32, 12.682], [6.817, 6.284, 10.738], [9.773, 7.464, 6.108], [3.448, 8.718, 5.064], [9.188, 4.302, 8.237], [8.413, 1.842, 11.808], [3.411, 1.947, 6.722], [7.146, 5.552, 12.127], [0.634, 7.739, 5.218], [2.573, 0.59, 11.375], [2.069, 1.305, 7.381], [1.464, 9.932, 11.4], [1.992, 7.563, 12.601], [8.895, 9.366, 11.422], [1.344, 3.296, 10.85], [8.315, 2.762, 10.43], [2.666, 6.396, 6.016], [0.243, 10.16, 8.605], [8.969, 8.812, 9.914], [3.942, 6.29, 10.382], [0.556, 4.348, 11.794], [9.349, 5.873, 6.035], [5.686, 10.234, 9.386], [1.122, 8.372, 11.567], [0.847, 7.864, 10.046], [8.902, 1.745, 8.103], [5.42, 2.009, 10.534], [9.834, 4.478, 6.749], [2.666, 3.976, 10.283], [9.889, 4.263, 12.906], [3.279, 0.618, 9.946], [1.863, 9.152, 6.904], [10.144, 7.732, 7.685], [6.03, 9.548, 5.193], [9.42, 3.087, 5.944], [0.948, 4.583, 6.898], [9.185, 1.55, 6.503], [3.348, 5.159, 8.081], [5.395, 6.978, 10.278], [7.209, 9.273, 7.529], [2.166, 7.961, 5.79], [6.973, 4.541, 14.759], [10.322, 8.633, 9.009], [8.711, 5.338, 12.468], [1.078, 0.036, 7.265], [4.611, 9.432, 7.373], [5.838, 8.989, 8.327], [5.655, 7.423, 8.716], [9.237, 2.732, 16.706], [6.356, 4.127, 12.108], [1.617, 4.328, 22.884], [9.558, 10.305, 15.536], [5.663, 7.652, 19.204], [4.056, 0.818, 22.934], [6.27, 2.826, 13.819], [8.674, 5.409, 16.512], [1.652, 2.581, 20.927], [4.342, 2.876, 13.981], [1.616, 0.827, 22.88], [6.868, 7.822, 22.885], [7.1, 2.025, 18.123], [5.493, 4.322, 21.411], [0.245, 4.324, 21.408], [8.162, 6.071, 22.508], [0.428, 4.3, 19.248], [8.386, 0.804, 16.739], [3.155, 1.087, 18.379], [1.803, 6.245, 18.758], [8.755, 10.008, 18.319], [4.058, 4.32, 22.935], [5.493, 0.82, 21.412], [9.306, 0.823, 22.936], [6.571, 10.22, 16.875], [1.654, 9.572, 20.926], [8.082, 4.163, 18.85], [9.309, 4.322, 22.934], [1.214, 9.63, 17.015], [0.318, 7.99, 19.218], [9.625, 2.575, 21.118], [5.057, 3.026, 16.863], [8.798, 7.393, 14.597], [8.16, 9.57, 22.51], [9.63, 9.576, 21.121], [4.376, 2.57, 21.121], [6.822, 9.331, 18.761], [2.903, 4.312, 18.957], [6.903, 6.073, 20.925], [9.628, 6.073, 21.115], [3.361, 8.181, 14.945], [4.442, 4.669, 17.819], [6.324, 5.476, 17.122], [0.087, 4.362, 16.337], [8.158, 2.572, 22.511], [4.378, 9.569, 21.118], [6.904, 9.567, 20.927], [6.868, 4.324, 22.881], [1.618, 7.821, 22.878], [5.032, 1.109, 17.54], [1.654, 6.069, 20.922], [3.182, 1.326, 14.271], [8.21, 7.673, 18.673], [4.378, 6.07, 21.118], [0.242, 0.826, 21.411], [5.648, 0.432, 19.326], [3.656, 6.46, 17.598], [5.623, 4.518, 19.363], [2.021, 9.841, 18.796], [1.591, 2.694, 18.774], [9.31, 7.82, 22.931], [0.671, 0.868, 19.282], [0.245, 7.822, 21.406], [5.496, 7.82, 21.411], [2.909, 6.07, 22.507], [2.908, 2.572, 22.509], [4.058, 7.82, 22.935], [7.237, 5.951, 18.912], [2.91, 9.569, 22.509], [6.902, 2.571, 20.928], [6.865, 0.821, 22.881], [7.386, 3.623, 16.78], [0.922, 5.981, 17.035], [1.522, 3.085, 16.82], [2.855, 8.02, 19.215], [2.116, 8.002, 14.057], [10.472, 4.56, 14.364], [6.236, 7.652, 15.919], [7.468, 6.355, 15.329], [9.935, 8.127, 13.91], [4.841, 8.969, 15.636], [7.053, 1.516, 12.576], [4.343, 0.426, 15.596], [0.748, 8.583, 14.62], [4.166, 7.782, 18.388], [1.425, 0.671, 14.842], [7.584, 8.966, 12.195], [7.401, 2.877, 19.409], [9.49, 8.578, 18.676], [7.105, 1.973, 15.47], [5.812, 3.433, 10.663]]}, "structure_after_r2SCAN": {"cell_angstrom": [10.5, 10.5, 28.0], "elements": "O O O Si O Si Si Si O O O O O O Si O Si Si O O O O O O Si O Si O O Si Si Si O Si O O O Si Si O O O O O O O O Si O O O Si O Si O O O O O O Si O Si O Si O Si O Si O Si O O O O O O O Hf O O O O O O Hf Hf Hf O Hf O Hf O O Hf O O O O O O O O O O Hf O O Hf O O O O Hf O Hf Hf O O O O Hf O Hf O O Hf O O O Hf Hf O O Hf Hf Hf Hf O Hf Hf O O Hf O O O Be O O Ta Be Ta O O O Be O O Be Be O Be", "tags": "1010001111111110011110001100010101011111001110111010111000000010011100001121121121221222111112221212112112221122111122222121122111112122222122211111111111111111111", "positions_angstrom": [[5.21, 8.16, 11.359], [4.009, 0.845, 5.66], [9.336, 2.781, 12.799], [4.506, 9.771, 5.775], [3.148, 3.468, 6.127], [2.521, 4.906, 6.724], [3.851, 4.81, 9.548], [9.296, 2.932, 9.132], [3.51, 0.274, 12.616], [0.309, 2.813, 9.73], [1.837, 1.981, 11.753], [9.984, 8.522, 12.265], [5.356, 4.32, 9.533], [6.561, 6.744, 13.188], [0.507, 10.073, 15.474], [4.399, 2.02, 8.02], [7.486, 9.611, 5.966], [4.744, 1.112, 9.401], [4.28, 9.244, 17.462], [5.606, 9.228, 13.823], [9.154, 0.474, 11.44], [7.993, 0.663, 5.825], [10.472, 0.589, 6.21], [8.596, 8.468, 5.552], [6.163, 8.35, 12.636], [6.839, 6.305, 10.69], [9.773, 7.464, 6.108], [3.448, 8.718, 5.064], [9.188, 4.302, 8.237], [8.424, 1.879, 11.795], [3.411, 1.947, 6.722], [7.155, 5.578, 12.082], [0.634, 7.739, 5.218], [2.557, 0.546, 11.337], [2.069, 1.305, 7.381], [1.42, 9.919, 11.36], [1.9, 7.561, 12.615], [8.846, 9.399, 11.381], [1.374, 3.289, 10.865], [8.277, 2.788, 10.408], [2.666, 6.396, 6.016], [0.243, 10.16, 8.605], [8.931, 8.838, 9.877], [3.976, 6.208, 10.395], [0.654, 4.375, 11.832], [9.349, 5.873, 6.035], [5.691, 10.238, 9.381], [1.057, 8.368, 11.559], [0.796, 7.844, 10.042], [8.902, 1.745, 8.103], [5.387, 2.008, 10.539], [9.834, 4.478, 6.749], [2.715, 3.888, 10.243], [9.912, 4.299, 12.877], [3.265, 0.587, 9.911], [1.863, 9.152, 6.904], [10.144, 7.732, 7.685], [6.03, 9.548, 5.193], [9.42, 3.087, 5.944], [0.948, 4.583, 6.898], [9.185, 1.55, 6.503], [3.348, 5.159, 8.081], [5.393, 6.957, 10.26], [7.209, 9.273, 7.529], [2.166, 7.961, 5.79], [6.87, 4.608, 14.712], [10.298, 8.638, 9.004], [8.724, 5.34, 12.383], [1.078, 0.036, 7.265], [4.611, 9.432, 7.373], [5.838, 8.989, 8.327], [5.655, 7.423, 8.716], [9.061, 2.827, 16.682], [6.348, 4.164, 12.055], [1.383, 4.43, 22.826], [9.425, 10.416, 15.488], [5.443, 7.742, 19.16], [3.822, 0.92, 22.876], [6.176, 2.891, 13.769], [8.503, 5.503, 16.53], [1.418, 2.683, 20.869], [4.244, 2.924, 13.867], [1.382, 0.93, 22.822], [6.635, 7.924, 22.827], [6.92, 2.093, 18.083], [5.26, 4.424, 21.353], [0.012, 4.426, 21.35], [7.928, 6.173, 22.45], [0.206, 4.379, 19.158], [8.219, 0.893, 16.694], [2.944, 1.172, 18.324], [1.628, 6.363, 18.704], [8.537, 10.095, 18.278], [3.825, 4.422, 22.877], [5.26, 0.922, 21.354], [9.073, 0.925, 22.878], [6.394, 10.33, 16.808], [1.42, 9.674, 20.868], [7.839, 4.254, 18.822], [9.076, 4.424, 22.876], [1.086, 9.759, 16.931], [0.108, 8.127, 19.156], [9.391, 2.677, 21.06], [4.873, 3.104, 16.815], [8.717, 7.434, 14.564], [7.926, 9.672, 22.452], [9.396, 9.678, 21.063], [4.143, 2.672, 21.063], [6.59, 9.429, 18.702], [2.701, 4.423, 18.91], [6.67, 6.175, 20.867], [9.394, 6.175, 21.057], [3.269, 8.249, 14.913], [4.225, 4.762, 17.743], [6.121, 5.544, 17.048], [-0.084, 4.458, 16.349], [7.925, 2.674, 22.453], [4.145, 9.671, 21.06], [6.671, 9.669, 20.869], [6.635, 4.426, 22.823], [1.384, 7.923, 22.82], [4.822, 1.194, 17.478], [1.421, 6.171, 20.864], [3.065, 1.385, 14.125], [7.994, 7.768, 18.663], [4.145, 6.172, 21.06], [0.009, 0.928, 21.353], [5.422, 0.532, 19.268], [3.468, 6.566, 17.559], [5.378, 4.64, 19.3], [1.779, 9.943, 18.754], [1.399, 2.791, 18.725], [9.076, 7.923, 22.873], [0.444, 0.976, 19.224], [0.012, 7.924, 21.348], [5.263, 7.922, 21.353], [2.676, 6.172, 22.449], [2.675, 2.674, 22.451], [3.825, 7.922, 22.877], [7.004, 6.052, 18.852], [2.676, 9.671, 22.451], [6.668, 2.673, 20.87], [6.632, 0.923, 22.823], [7.196, 3.701, 16.763], [0.754, 6.096, 16.991], [1.361, 3.193, 16.774], [2.658, 8.148, 19.148], [2.013, 8.056, 14.055], [10.373, 4.637, 14.366], [6.148, 7.744, 15.888], [7.355, 6.427, 15.295], [9.849, 8.164, 13.879], [4.745, 9.065, 15.581], [7.066, 1.596, 12.576], [4.18, 0.499, 15.501], [0.641, 8.675, 14.576], [3.975, 7.892, 18.334], [1.304, 0.756, 14.728], [7.523, 9.022, 12.142], [7.192, 2.952, 19.368], [9.251, 8.686, 18.66], [6.945, 2.052, 15.43], [5.853, 3.42, 10.618]]}, "run_times": ["melt and quench of 2 cells with the learned potential PET-MAD, 64 runs (163 atoms): 3,108 to 7,064 s each on 4 vCPUs (AMD EPYC).", "r²SCAN relaxation, 128 runs (163 atoms): 104 to 1,560 s each on 16 vCPUs (AMD EPYC, Intel Xeon).", "HSE06 single point, 4 runs (163 atoms): 369 to 661 s each on 16 vCPUs (AMD EPYC, Intel Xeon)."]}